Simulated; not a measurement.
{"formula": "La3GaO", "space_group": "Pm-3m", "property": "orbital make-up of the electronic states", "method": {"name": "r²SCAN+rVV10, with Löwdin's projections of the states", "program": "our DFT code", "known_error": "In our tests on 61 crystals, our DFT code and VASP agreed within 0.05 eV on a centre and 1 point on a share nine times in ten, but another choice of orbitals often changes a share by 10 to 60% of itself, and typically moves a centre by 0.1 eV, or by 0.3 for an early metal's d and 0.7 for a metal's p."}, "notes": ["Our DFT code projects the states on free atoms' orbitals, made orthogonal by Löwdin's method, and our own script averages over energy, so counts and shares are approximate.", "A shell's centre is the mean energy of the middle 80% of its filled states, over all its element's atoms, and its marks are the means around their 10% and 90% points. Its count includes its share of the bonds, so a formally empty shell has one too.", "What a shell has below the lowest energy that is counted, as in the 2s bands of N, O and F, is left out, so its count can be short.", "Energies are from the Fermi level, and states are counted down to −12 eV, or −17 for Ga 4s. A shell may have gaps between its marks, so its centre is a mean and needn't be a level. Weight in a distant band can pull a mark far out, and the centre too.", "Densities of states are of both spins, and are converged to about 5%, except beside narrow peaks and in dips. Those at the Fermi level are averaged over about 0.1 eV, so beside a steep edge they take in its tail.", "The rest of the states lies in shells that aren't named, such as most elements' outer s, or in no orbital, as between the atoms. Most metals' empty p shells aren't projected on, so their neighbours' counts and shares take in part of that weight.", "The d shell of La is wide enough to take in part of the neighbours' states, so its weight in the filled states and at the Fermi level can be too high.", "The f shell of La is empty in the free atom, so its count is mixed in from other states, and its weight in the filled states and at the Fermi level depends much on the projection."], "values": {"filled_shells": {"La 5d": {"electrons_per_atom": 2.0, "centre_eV": -1.87, "lower_mark_eV": -6.0, "upper_mark_eV": -0.3}, "La 4f": {"electrons_per_atom": 0.2, "centre_eV": -2.33, "lower_mark_eV": -5.8, "upper_mark_eV": -0.2}, "Ga 4s": {"electrons_per_atom": 1.2, "centre_eV": -5.81, "lower_mark_eV": -6.2, "upper_mark_eV": -5.2}, "Ga 4p": {"electrons_per_atom": 2.2, "centre_eV": -1.41, "lower_mark_eV": -2.2, "upper_mark_eV": -0.7}, "O 2p": {"electrons_per_atom": 4.6, "centre_eV": -5.63, "lower_mark_eV": -6.5, "upper_mark_eV": -4.8}}, "states_at_the_fermi_level_per_eV_per_atom": 0.54, "mean_states_per_eV_per_atom_in_ranges_from_the_fermi_level": {"−1.5 to 0 eV": 0.73, "−0.3 to 0 eV": 0.44, "0 to 0.3 eV": 0.78, "0 to 1.5 eV": 1.13}, "shares_at_the_fermi_level_percent": {"La 5d": 77, "La 4f": 13, "Ga 4p": 5, "O 2p": 1, "the rest": 4}, "states_at_the_fermi_level_per_eV_per_atom_of_its_element": {"La 5d": 0.68, "La 4f": 0.12, "Ga 4s": 0.011, "Ga 4p": 0.13, "O 2p": 0.028}}, "structure": {"cell": {"a": 4.986}, "sites": [["La", "3c", 0, 0.5, 0.5], ["Ga", "1a", 0, 0, 0], ["O", "1b", 0.5, 0.5, 0.5]], "relaxed_in": "r²SCAN+rVV10", "starting_structure": "a calculated one, made by putting other elements into a structure from the Materials Project or the Crystallography Open Database and relaxing it with the learned potential PET-OMat"}, "ground_state": {"method": "r²SCAN+rVV10", "program": "our DFT code", "energy_above_hull_meV_per_atom": 1, "magnetic_order": "none"}, "notes_on_the_results": {"notes": ["Within 1.5 eV of the Fermi level the density of states, per eV and atom and averaged over about 0.1 eV, is highest (1.61) at +1.05 eV. Within 1.5 eV of the Fermi level it is lowest (0.43) at −0.15 eV."]}, "run_times": {"this_property": ["Our DFT code, r²SCAN+rVV10 single point with density of states (5 atoms, 7×7×7 k-mesh, 13×13×13 k-mesh for the density of states): 11 s on 4 vCPUs (AMD EPYC)."]}}